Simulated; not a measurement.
{"formula": "Ca4MnF10", "space_group": "R-3m", "property": "electronic permittivity and Born charges", "method": {"name": "HSE06 perturbation theory, with the ions held, on the structure from r²SCAN+U (U = 1.7 eV on Mn), in its magnetic order and averaged over that order's domains", "program": "dft", "known_error": "In our tests of HSE06 on 15 magnetic insulators, beside four in which it gave no value or didn't finish, the electronic permittivity was typically 6% from the measured one, and no crystal's mean error was much over 10%, except in two compounds of Eu, whose values were 20 and 51% too high."}, "notes": ["The indices and the reflectance, at normal incidence, hold well below the gap and above the vibrations, and the polarisability is by Clausius and Mossotti's relation. A single permittivity is a mean over directions, and the single index and the reflectance follow from the mean electronic permittivity. The principal indices are listed lowest first, and the birefringence is their spread.", "Tensors have x along a and y in the plane of a and b, and a Born tensor is that of the atom at its site's listed position, with a row for each direction of the field. An element's sites are numbered in the structure's order.", "The structure's stability wasn't tested in HSE06.", "The remaining notes are on the crystal's structure and ground state.", "In our tests on five chlorides and bromides, the gap in r²SCAN with a U was up to 1.5 eV too narrow. We have tested no fluoride, whose gap may be several eV too narrow.", "r²SCAN+U can choose the wrong magnetic order, or give one to a crystal that really has none."], "structure": {"cell": {"a": 3.817, "c": 46.475}, "sites": [["Ca", "6c", 0, 0, 0.2007], ["Ca", "6c", 0, 0, 0.3978], ["Mn", "3a", 0, 0, 0], ["F", "6c", 0, 0, 0.0472], ["F", "6c", 0, 0, 0.1498], ["F", "6c", 0, 0, 0.2517], ["F", "6c", 0, 0, 0.3479], ["F", "6c", 0, 0, 0.4488]], "relaxed_in": "r²SCAN+U (U = 1.7 eV on Mn)", "starting_structure": "a calculated one from the Alexandria database"}, "values": {"electronic_permittivity": 2.18, "refractive_index": 1.47, "principal_refractive_indices": [1.474, 1.475, 1.475], "birefringence": 0.002, "reflectance_below_the_gap": 0.037, "electronic_polarisability_Å3_per_formula_unit": 13.1, "electronic_permittivity_tensor": [[2.18, 0, 0], [0, 2.18, 0], [0, 0, 2.17]], "born_charges_e": [{"site": "Ca1", "mean": 2.35, "tensor": [[2.34, 0, 0], [0, 2.34, 0], [0, 0, 2.38]]}, {"site": "Ca2", "mean": 2.34, "tensor": [[2.33, 0, 0], [0, 2.33, 0], [0, 0, 2.37]]}, {"site": "Mn", "mean": 2.38, "tensor": [[2.44, 0, 0], [0, 2.44, 0], [0, 0, 2.27]]}, {"site": "F1", "mean": -1.17, "tensor": [[-1.14, 0, 0], [0, -1.14, 0], [0, 0, -1.23]]}, {"site": "F2", "mean": -1.18, "tensor": [[-1.17, 0, 0], [0, -1.17, 0], [0, 0, -1.19]]}, {"site": "F3", "mean": -1.18, "tensor": [[-1.17, 0, 0], [0, -1.17, 0], [0, 0, -1.19]]}, {"site": "F4", "mean": -1.19, "tensor": [[-1.24, 0, 0], [0, -1.24, 0], [0, 0, -1.09]]}, {"site": "F5", "mean": -1.18, "tensor": [[-1.17, 0, 0], [0, -1.17, 0], [0, 0, -1.19]]}]}, "ground_state": {"method": "r²SCAN+U", "program": "dft", "energy_above_hull_meV_per_atom": 11, "magnetic_order": "antiferromagnetic"}, "run_times": {"this_property": ["HSE06 single point (30 atoms, 15 k-points, spin-polarised): 47 s on 16 vCPUs (Intel Xeon).", "HSE06 DFPT permittivity and Born charges with their ground state (30 atoms, 15 k-points, further k-points of its own for the field's response, spin-polarised): 5.0 min on 32 vCPUs (AMD EPYC).", "Together these used 2.9 vCPU-hours."]}}